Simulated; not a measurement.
{"formula": "SmDyNBrCl2", "space_group": "C2/m", "property": "relaxed structure and formation energy", "method": {"name": "r²SCAN+rVV10", "program": "our DFT code"}, "notes": ["The hull is built from a list of measured and predicted phases of these elements, in the same method. Most of those were relaxed by a learned potential and then loosely by DFT, which in a few left the potential's cell as it was.", "A label such as Cl1 counts that element's sites, in the structure's order.", "Our list of phases has no other structure of this formula, so none was compared.", "Sm and Dy are calculated as trivalent, with their 4f electrons held in the core, so those moments and levels are left out. Their PAW files are pslibrary's, regenerated with an added f projector that was set by agreement with VASP.", "Holding 4f in the core leaves false steps in formation energy from one lanthanide to the next. The energy above the hull mostly cancels these steps. A frozen 4f shell overstates the lanthanides' contraction. In our r²SCAN tests against measured cells, insulators' volumes were typically 2% too large with Pr or Nd and 1 to 2% too small with Dy to Tm, against 0.5% too large with Y, La or Lu. Sm's empty 4f level may really lie below the conduction band, and narrow the gap.", "The gap in r²SCAN+rVV10 is usually too narrow, unless a real 4f level lies inside it."], "structure": {"cell": {"a": 15.382, "b": 3.903, "c": 10.626, "beta": 117.94}, "sites": [["Sm", "4i", 0.1345, 0, 0.2874], ["Dy", "4i", 0.4096, 0, 0.0462], ["N", "4i", 0.4266, 0, 0.8485], ["Br", "4i", 0.3503, 0, 0.4815], ["Cl", "4i", 0.0603, 0, 0.7575], ["Cl", "4i", 0.2261, 0, 0.1087]], "relaxed_in": "r²SCAN+rVV10", "before_relaxation": {"source": "a calculated one from the Open Quantum Materials Database", "space_group": "C2/m", "cell": {"a": 17.814, "b": 3.884, "c": 11.4, "beta": 123.44}, "sites": [["Sm", "4i", 0.1366, 0, 0.2864], ["Dy", "4i", 0.4236, 0, 0.0405], ["N", "4i", 0.4262, 0, 0.8482], ["Br", "4i", 0.3357, 0, 0.4848], ["Cl", "4i", 0.0393, 0, 0.7633], ["Cl", "4i", 0.2042, 0, 0.1073]]}}, "values": {"formation_energy_eV_per_atom": -2.412, "energy_above_hull_meV_per_atom": 0, "band_gap_eV": 2.34, "gap_is_direct": false, "least_direct_gap_eV": 3.08, "density_g_per_cm3": 5.63, "volume_Å3_per_atom": 23.48, "magnetic_order_without_4f_moments": "none", "dimensions_of_bonding": 3, "is_polar": false, "nearest_neighbours_Å": {"Dy–N": 2.23, "Sm–N": 2.35, "Dy–Cl": 2.73, "Sm–Br": 2.98}, "neighbours": {"Sm": "2 N at 2.35 Å (113° apart), 2 Cl at 2.81 and 2.85 Å and 3 Br (1 at 2.98 and 2 at 3.06 Å)", "Dy": "2 N at 2.23 and 2.24 Å (82° apart) and 5 Cl (2 at 2.73, 2 at 2.77 and 1 at 3.19 Å)", "N": "2 Dy at 2.23 and 2.24 Å and 2 Sm at 2.35 Å", "Br": "3 Sm (1 at 2.98 and 2 at 3.06 Å)", "Cl1": "2 Dy at 2.73 Å and 1 Sm at 2.81 Å", "Cl2": "3 Dy (2 at 2.77 and 1 at 3.19 Å) and 1 Sm at 2.85 Å"}, "shortest_distances_of_other_pairs_Å": {"Dy–Dy": 3.36, "Sm–Dy": 3.75, "Sm–Sm": 3.9}, "lowest_mixture_of_other_formulas": [{"formula": "Dy2NCl3", "space_group": "Pbcn", "share_of_atoms": 0.5, "formation_energy_eV_per_atom": -2.553, "structure_is_by_analogy": true}, {"formula": "Sm2NBr3", "space_group": "P-1", "share_of_atoms": 0.333, "formation_energy_eV_per_atom": -2.127, "structure_is_by_analogy": true}, {"formula": "Sm2NCl3", "space_group": "Pbcn", "share_of_atoms": 0.167, "formation_energy_eV_per_atom": -2.523, "structure_is_by_analogy": true}], "energy_above_that_mixture_meV_per_atom": -6}, "notes_on_the_results": {"notes": ["DFT reaches this structure both by itself and after a learned potential has taken the relaxation's first steps. No distortion of lower symmetry was looked for, except any that an order of spins or orbitals brings, so the crystal may be unstable against one.", "Through its 2 N, 3 Br and 2 Cl, Sm shares edges with 4 Sm and 4 Dy, and a corner with 1 Dy. Through its 2 N and 5 Cl, Dy shares edges with 4 Sm and 5 Dy, and a corner with 1 Sm.", "The crystal's strongest bonds, judged by their lengths, formed layers before its relaxation, and now form a three-dimensional network. A bond that joins them, Dy–Cl, has shortened from 4.37 to 3.19 Å.", "The formation energy is relative to rhombohedral Sm, hcp Dy (taken without spin, though weak 5d moments would lower that metal by about 20 meV per atom in r²SCAN with 4f frozen), N₂ molecules, solid Br₂ and Cl₂ molecules.", "No moments survive from a start with parallel spins.", "The band gap is indirect, from the zone-boundary point k = (0.5, 0.5, 0) to the zone-boundary point k = (1, 0, 0). The least direct gap lies at the zone-boundary point k = (1, 0, 0). Here k is in the reciprocal axes of the conventional cell."], "on_the_method": {"known_error": "On compounds with a large volume per atom in our tests, it missed measured formation enthalpies by 0.06 eV per atom and volumes by 1.7% on average. Its competing phases and elements may have used any of our builds. Put on one zero, their energies agreed within 0.13 meV per atom in nine of ten, but about one magnetic run in fifty ended in another state."}}, "run_times": {"relaxation_and_ground_state": ["The learned potential PET-OMat, first guess at the structure, which DFT may not use (12 atoms): 10 s on 4 vCPUs (AMD EPYC).", "Our DFT code, r²SCAN+rVV10 single point, 2 runs (12 atoms, 36 k-points, spin-polarised): 18 s each on 4 vCPUs (Intel Xeon).", "Our DFT code, r²SCAN+rVV10 single point (12 atoms, 144 k-points): 13 s on 16 vCPUs (Intel Xeon).", "Our DFT code, r²SCAN+rVV10 relaxation, 2 runs (12 atoms, 36 k-points): 8 s (2 steps) and 12 s (8 steps) on 16 vCPUs (Intel Xeon).", "Our DFT code, r²SCAN+rVV10 relaxation, 2 runs (12 atoms): 19 s (24 k-points, 2 steps) and 41 s (20 k-points, 7 steps) on 4 vCPUs (Intel Xeon).", "Our DFT code, r²SCAN+rVV10 single point with band energies, 2 runs (12 atoms, 36 k-points): 7 s (bands at 52 k-points) and 16 s (bands at 99 k-points) on 16 vCPUs (Intel Xeon).", "Our DFT code, r²SCAN+rVV10 single point with band energies (12 atoms, 36 k-points, bands at 15 k-points): 15 s on 4 vCPUs (Intel Xeon).", "Together these used 23 vCPU-minutes."]}}